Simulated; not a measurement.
{"series": "A free film of monoclinic (P2₁/c) ZrO2 with (-111) faces, 6 layers of cations thick, at its crystal's own lattice, bare", "what_changes": "the cell, in which a larger one allows more reconstructions", "about": "These values are gathered from the members' own records, and the series may have further members that aren't given here. A pair of members is compared in the methods that have both. The methods disagree on it if two put it in opposite orders, each by more than any stated margin, and it's otherwise too close to tell if one is within that margin. Signs are counted likewise. A percentage is null where the mean size is within the margin. Agreement between methods doesn't show that they're right.", "quantities": [{"quantity": "the mean surface energy of its two faces, in J/m²", "methods_and_checks": ["Single points, in VASP unless another code is named, on r²SCAN+rVV10 structures that the learned potential PET-MAD searched, at 0 K with static nuclei. One-shot HSE06 is HSE06's energy and levels on r²SCAN+rVV10's orbitals, without self-consistency. r²SCAN+rVV10's bare surface energies, as means over Wulff shapes, against 17 measured on oxides, nearly all by calorimetry on powders: 28% off on average (our mark is 25%), and 7 are too large in size; the changes between them are 79% off (mark 50%), and 37 of 49 go the right way. This missed our marks. The measurements disagree too: monoclinic ZrO2 has 3.45 J/m² by its heat of solution (Radha et al., 2009), and 1.93 by that of adsorbing water (Drazin and Castro, 2015). r²SCAN+rVV10's shifts of the outer atoms, against 18 from diffraction on TiO2, Al2O3, MgO and ZnO: 64% off on average (our mark is 40%), and 12 are too large in size; 16 of 18 have the right sign. This missed our marks. A search with twice the effort, from another seed, found a lower form, by over 0.02 J/m², in 0 of 40 bare films that keep their phase. The largest gain was 0.00 J/m², or 0% of their mean surface energy. The records give the forms so found, but a film with no such start may have missed as much."], "members": [{"member": "1×1", "r²SCAN+rVV10": 1.362, "r²SCAN": 1.139, "PBEsol": 1.081, "LDA": 1.293, "one-shot HSE06": 1.041}, {"member": "2×1", "r²SCAN+rVV10": 1.363, "r²SCAN": 1.139, "PBEsol": 1.082, "LDA": 1.294, "one-shot HSE06": 1.042}], "agreement": {"margin": 0.02, "all methods": {"on_each_member's_sign": {"agree": 2, "disagree": 0}, "on_each_pair's_order": {"agree": 0, "disagree": 0, "too_close_to_tell": 1}}, "r²SCAN against r²SCAN+rVV10": {"on_each_member's_sign": {"agree": 2, "disagree": 0}, "on_each_pair's_order": {"agree": 0, "disagree": 0, "too_close_to_tell": 1}, "mean_difference": -0.224, "mean_absolute_difference_as_percent_of_the_mean_size": 16.4, "mean_absolute_difference_in_changes_between_members_as_percent_of_their_mean_size": null}, "PBEsol against r²SCAN+rVV10": {"on_each_member's_sign": {"agree": 2, "disagree": 0}, "on_each_pair's_order": {"agree": 0, "disagree": 0, "too_close_to_tell": 1}, "mean_difference": -0.281, "mean_absolute_difference_as_percent_of_the_mean_size": 20.6, "mean_absolute_difference_in_changes_between_members_as_percent_of_their_mean_size": null}, "LDA against r²SCAN+rVV10": {"on_each_member's_sign": {"agree": 2, "disagree": 0}, "on_each_pair's_order": {"agree": 0, "disagree": 0, "too_close_to_tell": 1}, "mean_difference": -0.069, "mean_absolute_difference_as_percent_of_the_mean_size": 5.1, "mean_absolute_difference_in_changes_between_members_as_percent_of_their_mean_size": null}, "one-shot HSE06 against r²SCAN+rVV10": {"on_each_member's_sign": {"agree": 2, "disagree": 0}, "on_each_pair's_order": {"agree": 0, "disagree": 0, "too_close_to_tell": 1}, "mean_difference": -0.321, "mean_absolute_difference_as_percent_of_the_mean_size": 23.6, "mean_absolute_difference_in_changes_between_members_as_percent_of_their_mean_size": null}}}, {"quantity": "the film's energy over the compound's usual crystal, in meV per cation", "methods_and_checks": ["Single points, in VASP unless another code is named, on r²SCAN+rVV10 structures that the learned potential PET-MAD searched, at 0 K with static nuclei. One-shot HSE06 is HSE06's energy and levels on r²SCAN+rVV10's orbitals, without self-consistency. r²SCAN+rVV10's bare surface energies, as means over Wulff shapes, against 17 measured on oxides, nearly all by calorimetry on powders: 28% off on average (our mark is 25%), and 7 are too large in size; the changes between them are 79% off (mark 50%), and 37 of 49 go the right way. This missed our marks. The measurements disagree too: monoclinic ZrO2 has 3.45 J/m² by its heat of solution (Radha et al., 2009), and 1.93 by that of adsorbing water (Drazin and Castro, 2015). r²SCAN+rVV10's shifts of the outer atoms, against 18 from diffraction on TiO2, Al2O3, MgO and ZnO: 64% off on average (our mark is 40%), and 12 are too large in size; 16 of 18 have the right sign. This missed our marks. A search with twice the effort, from another seed, found a lower form, by over 0.02 J/m², in 0 of 40 bare films that keep their phase. The largest gain was 0.00 J/m², or 0% of their mean surface energy. The records give the forms so found, but a film with no such start may have missed as much."], "members": [{"member": "1×1", "r²SCAN+rVV10": 314.4, "r²SCAN": 262.8, "PBEsol": 249.5, "LDA": 298.5, "one-shot HSE06": 240.3}, {"member": "2×1", "r²SCAN+rVV10": 314.6, "r²SCAN": 263.0, "PBEsol": 249.7, "LDA": 298.6, "one-shot HSE06": 240.5}], "agreement": {"margin": 3.0, "all methods": {"on_each_member's_sign": {"agree": 2, "disagree": 0}, "on_each_pair's_order": {"agree": 0, "disagree": 0, "too_close_to_tell": 1}}, "r²SCAN against r²SCAN+rVV10": {"on_each_member's_sign": {"agree": 2, "disagree": 0}, "on_each_pair's_order": {"agree": 0, "disagree": 0, "too_close_to_tell": 1}, "mean_difference": -51.6, "mean_absolute_difference_as_percent_of_the_mean_size": 16.4, "mean_absolute_difference_in_changes_between_members_as_percent_of_their_mean_size": null}, "PBEsol against r²SCAN+rVV10": {"on_each_member's_sign": {"agree": 2, "disagree": 0}, "on_each_pair's_order": {"agree": 0, "disagree": 0, "too_close_to_tell": 1}, "mean_difference": -64.9, "mean_absolute_difference_as_percent_of_the_mean_size": 20.6, "mean_absolute_difference_in_changes_between_members_as_percent_of_their_mean_size": null}, "LDA against r²SCAN+rVV10": {"on_each_member's_sign": {"agree": 2, "disagree": 0}, "on_each_pair's_order": {"agree": 0, "disagree": 0, "too_close_to_tell": 1}, "mean_difference": -15.9, "mean_absolute_difference_as_percent_of_the_mean_size": 5.1, "mean_absolute_difference_in_changes_between_members_as_percent_of_their_mean_size": null}, "one-shot HSE06 against r²SCAN+rVV10": {"on_each_member's_sign": {"agree": 2, "disagree": 0}, "on_each_pair's_order": {"agree": 0, "disagree": 0, "too_close_to_tell": 1}, "mean_difference": -74.1, "mean_absolute_difference_as_percent_of_the_mean_size": 23.6, "mean_absolute_difference_in_changes_between_members_as_percent_of_their_mean_size": null}}}, {"quantity": "the film's gap, in eV", "methods_and_checks": ["Single points, in VASP unless another code is named, on r²SCAN+rVV10 structures that the learned potential PET-MAD searched, at 0 K with static nuclei. One-shot HSE06 is HSE06's energy and levels on r²SCAN+rVV10's orbitals, without self-consistency. The crystals' ionisation energies in HSE06, one-shot or self-consistent, against 9 from photoemission on oxides and GaN: 7% off on average (our mark is 10%), and 3 are too large in size; the changes between them are 71% off (mark 50%), and 24 of 27 go the right way. This missed our marks. A search with twice the effort, from another seed, found a lower form, by over 0.02 J/m², in 0 of 40 bare films that keep their phase. The largest gain was 0.00 J/m², or 0% of their mean surface energy. The records give the forms so found, but a film with no such start may have missed as much. One-shot gaps are wider than self-consistent ones by 10% in TiO2, 32% in CeO2, and within 5% of them in our other compounds that had both."], "members": [{"member": "1×1", "r²SCAN+rVV10": 3.89, "one-shot HSE06": 5.08}, {"member": "2×1", "r²SCAN+rVV10": 3.89, "one-shot HSE06": 5.08}], "agreement": {"margin": 0.05, "one-shot HSE06 against r²SCAN+rVV10": {"on_each_member's_sign": {"agree": 2, "disagree": 0}, "on_each_pair's_order": {"agree": 0, "disagree": 0, "too_close_to_tell": 1}, "mean_difference": 1.19, "mean_absolute_difference_as_percent_of_the_mean_size": 30.6, "mean_absolute_difference_in_changes_between_members_as_percent_of_their_mean_size": null}}}, {"quantity": "the crystal's ionisation energy through the film's faces, as their mean, in eV", "methods_and_checks": ["Single points, in VASP unless another code is named, on r²SCAN+rVV10 structures that the learned potential PET-MAD searched, at 0 K with static nuclei. One-shot HSE06 is HSE06's energy and levels on r²SCAN+rVV10's orbitals, without self-consistency. The crystals' ionisation energies in HSE06, one-shot or self-consistent, against 9 from photoemission on oxides and GaN: 7% off on average (our mark is 10%), and 3 are too large in size; the changes between them are 71% off (mark 50%), and 24 of 27 go the right way. This missed our marks. A search with twice the effort, from another seed, found a lower form, by over 0.02 J/m², in 0 of 40 bare films that keep their phase. The largest gain was 0.00 J/m², or 0% of their mean surface energy. The records give the forms so found, but a film with no such start may have missed as much. One-shot gaps are wider than self-consistent ones by 10% in TiO2, 32% in CeO2, and within 5% of them in our other compounds that had both."], "members": [{"member": "1×1", "r²SCAN+rVV10": 7.16, "one-shot HSE06": 7.89}, {"member": "2×1", "r²SCAN+rVV10": 7.17, "one-shot HSE06": 7.89}], "agreement": {"margin": 0.05, "one-shot HSE06 against r²SCAN+rVV10": {"on_each_member's_sign": {"agree": 2, "disagree": 0}, "on_each_pair's_order": {"agree": 0, "disagree": 0, "too_close_to_tell": 1}, "mean_difference": 0.725, "mean_absolute_difference_as_percent_of_the_mean_size": 10.1, "mean_absolute_difference_in_changes_between_members_as_percent_of_their_mean_size": null}}}, {"quantity": "the mean surface stress, in N/m", "methods_and_checks": ["Single points, in VASP unless another code is named, on r²SCAN+rVV10 structures that the learned potential PET-MAD searched, at 0 K with static nuclei. One-shot HSE06 is HSE06's energy and levels on r²SCAN+rVV10's orbitals, without self-consistency. It hasn't been checked against measurements. A search with twice the effort, from another seed, found a lower form, by over 0.02 J/m², in 0 of 40 bare films that keep their phase. The largest gain was 0.00 J/m², or 0% of their mean surface energy. The records give the forms so found, but a film with no such start may have missed as much."], "members": [{"member": "1×1", "r²SCAN+rVV10": 2.9}, {"member": "2×1", "r²SCAN+rVV10": 2.9}]}]}